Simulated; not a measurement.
{"formula": "KCaBiCl6", "space_group": "P-31c", "property": "Bader charges", "method": {"name": "r²SCAN+rVV10, with Bader's analysis of the density", "program": "our DFT code", "known_error": "In our tests on over 100 crystals, our DFT code's and VASP's mean charges of an element differed by 0.01 e in the median, and by about 0.3 e at most, in perchlorates, where our DFT code's match a calculation with all the electrons."}, "notes": ["A Bader charge is not an oxidation state: in a salt it's usually smaller, and in an alloy it also counts how the atoms share the space.", "Our own script averages the atoms' charges, and gives any maximum of the density on a bond between two like atoms of a non-metal or metalloid to those atoms.", "The values leave out spin–orbit coupling.", "The remaining notes are on the crystal's structure and ground state.", "Without spin–orbit coupling, the gap in r²SCAN+rVV10 of a compound of Pb, Bi or Po can be far wider than the real one, as it is in PbTe and Bi₂Te₃.", "With spin–orbit coupling a gap in r²SCAN+rVV10 is usually too narrow, so it needn't be nearer the real one than the gap without."], "values": {"mean_charges_e": {"K": 0.88, "Ca": 1.6, "Bi": 1.77, "Cl": -0.71}, "mean_basin_volumes_Å3": {"K": 21.8, "Ca": 13.1, "Bi": 20.3, "Cl": 36.4}}, "structure": {"cell": {"a": 7.09, "c": 12.901}, "sites": [["K", "2b", 0, 0, 0], ["Ca", "2c", "1/3", "2/3", 0.25], ["Bi", "2d", "2/3", "1/3", 0.25], ["Cl", "12i", 0.0012, 0.3663, 0.6316]], "relaxed_in": "r²SCAN+rVV10", "starting_structure": "a calculated one from the Alexandria database"}, "ground_state": {"method": "r²SCAN+rVV10", "program": "our DFT code", "energy_above_hull_meV_per_atom": 21, "magnetic_order": "none"}, "notes_on_the_results": {"notes": ["The basins leave out 3% of the cell, where the density is under 0.001 electrons per bohr³."]}, "run_times": {"this_property": ["Our DFT code, r²SCAN+rVV10 single point with Bader charges (18 atoms, 75 k-points): 20 s on 4 vCPUs (AMD EPYC)."]}}